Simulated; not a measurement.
{"formula": "Zr2AsP", "space_group": "P6_3/mmc", "property": "optical response and colour of a metal", "method": {"name": "r²SCAN", "program": "dft", "known_error": "In our tests on 21 metals, its reflectance near 633 nm missed the measured one by 4 percentage points in the median, but by 19 to 28 in copper, TiN and AuAl₂, and in an earlier test by 38 in VN."}, "notes": ["The spectrum is that of independent particles, without local fields or spin–orbit coupling. The free electrons' damping isn't calculated, but taken as 0.1 eV. The transitions between bands are smeared by 0.1 eV, and their lifetimes, which would smooth peaks and dips, are left out.", "A reflectance is a flat surface's at normal incidence, and the colour is that of its mirror reflection in daylight. They and ε are means over polarisations. The film is free-standing and has that mean ε, and the sunlight is AM1.5G. The sphere is far smaller than the wavelength, and a value for a range is a mean over photon energy.", "The lowest plasmon is taken as the first energy at which ε₁ rises through zero with an ε₂ under 2, or under 5 if that zero is sharp. The strongest peak of energy loss can lie far higher. Over 8 eV ε₁ often grazes zero, so the plasmon can be many eV wide, and another zero could have counted. Its energy hasn't been tested against measurement."], "values": {"unscreened_plasma_energy_of_free_electrons_eV": 3.02, "least_unscreened_plasma_energy_over_polarisations_eV": 2.39, "polarisation_of_plasmon_and_onset": "across c", "lowest_plasmon_eV": 18.68, "interband_onset_eV": null, "reflectance_percent": {"450 nm": 43, "550 nm": 48, "633 nm": 48, "650 nm": 49}, "permittivity_at_633_nm": {"ε1": 3.5, "ε2": 18}, "interband_ε2": {"0.5 eV": 50, "0.75 eV": 40, "1 eV": 34, "1.25 eV": 28, "1.5 eV": 22, "2 eV": 18, "3 eV": 11, "5 eV": 9.2}, "colour_CIELAB": {"L*": 75, "a*": -1, "b*": 5, "C*": 5}, "sunlight_absorbed_by_an_opaque_piece_percent": 46, "daylight_through_a_10_nm_film_percent": 26, "width_of_hyperbolic_range_eV": 0.0, "absorption_of_a_small_sphere_in_water_um2_per_um3": {"400 to 700 nm": 15, "700 to 1350 nm": 5.8}, "mean_interband_ε2_from_800_to_2500_nm": 34}, "structure": {"cell": {"a": 3.757, "c": 12.734}, "sites": [["Zr", "4f", "1/3", "2/3", 0.6119], ["As", "2c", "1/3", "2/3", 0.25], ["P", "2a", 0, 0, 0]], "relaxed_in": "r²SCAN", "starting_structure": "a calculated one from the Alexandria database"}, "ground_state": {"method": "r²SCAN", "program": "dft", "energy_above_hull_meV_per_atom": 0, "magnetic_order": "none"}, "notes_on_the_results": {"notes": ["The free electrons' plasma energy is 3.02 eV (3.3 across c and 2.4 along c). The plasmon is given for light polarised across c, where the crystal conducts best. That polarisation's ε₁ first rises through zero at 1.81 eV, but with an ε₂ of 13 that is too damped to count as a plasmon. The lowest zero that is sharp, or has little loss, is the plasmon at 18.68 eV.", "Up to 8 eV, the mean ε₂ of the transitions between bands has a local peak of 14 at 3.4 eV. For light polarised across c, the ε₂ of the transitions between bands is already over 1 at 0.3 eV, the lowest energy that is looked at, so no onset is given. A clear window, in which it stays under 1 just above the plasmon, is looked for only where the plasmon lies under 5 eV.", "At 633 nm, by axis, ε is 1.4 + 13i across c and 7.7 + 28i along c. Depending on the polarisation, it reflects 45% across c and 56% along c, a contrast of 11 points.", "The absorption of a small sphere of it in water has no strong, clear peak between 0.5 and 5 eV, but rises to 52 μm² per μm³ by 5 eV. The sphere's plasmon needs ε₁ near −3.5 and a small ε₂.", "From 0.36 eV to 1.81 eV, ε₁ is negative for one polarisation and positive for another, and that is the widest of several such stretches. But to count as hyperbolic it has to be larger in size than ε₂ in both, and no such range is 0.05 eV wide. Within that stretch it comes nearest at 1.48 eV, where ε is −6.9 + 20i across c and 13 + 30i along c."]}, "run_times": {"this_property": ["r²SCAN single point with independent-particle optics (8 atoms, 576 k-points, 112 bands, k·p interpolation between the k-points): 56 s on 4 vCPUs (AMD EPYC)."]}}